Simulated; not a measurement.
{"formula": "TiO2", "space_group": "P4_2/mnm", "property": "a dopant's or impurity's charge states, levels and formation energy", "of": {"defect": "Ca on Ti's site"}, "series": ["Guests on Ti's site in TiO2 (P4_2/mnm)", "Ca on Ti's site in different crystals"], "results": {"r²SCAN": {"method": {"name": "r²SCAN supercell at one k-point, searched from several starting structures in PBEsol, corrected for its size, and set against HSE06's band edges, with the energies of the states that are stable or nearly so from a larger supercell of 192 atoms", "program": "VASP 6.6.1 for the supercells and the alignment of the band edges, and our DFT code for the host's permittivities, gap in HSE06 and competing phases, with our own scripts for the search, the relaxations and the size correction", "known_error": "As it's run here, against 16 measured levels of s and p elements on a site (12 in Si or Ge), this method was 0.09 eV off on average, or 7% of the gap (34% at worst), where guessing mid-gap is 31% off. That passed our mark. It gave no value for 2 more. The tests of the method as it's run here weren't blind: the calculation, and our rules for which values count, were refined after results on those cases had been seen, though nothing was fitted to them. Formation energies were checked only for 8 interstitial 3d metals in Si, and were 0.43 eV (16%) from measured ones on average, and mostly too low.", "formation_energies": "They are VASP's, all lowered by 0.14 eV, which is our DFT code's difference from it on single points at a charge of −2, each with its own elements. That is because VASP's PAW files here are lighter."}, "values": {"host_band_gap_in_HSE06_eV": 3.38, "stable_charges": [0, -2], "further_charges_may_be_stable": true, "transition_levels": [{"charges": "0/-2", "above_valence_band_eV": 0.54, "below_conduction_band_eV": 2.83}], "formation_energy_with_fermi_level_at_valence_band_top_eV": {"0": 4.2, "-2": 5.29}, "formation_energy_with_fermi_level_in_mid_gap_eV": 1.91, "growth_for_these_energies": {"favours_the_defect": "most", "chemical_potentials_from_elements_at_0_K_eV": {"Ca": -6.27, "Ti": -7.76}, "in_equilibrium_with": ["O₂ gas at 1000 K and 1 bar", "solid CaTi₂O₅ (structure by analogy)"]}}, "bader_charges": {"method": "Bader's partition of r²SCAN's density in our DFT code, on VASP's structures and spins, in units of e. They are usually much smaller than formal charges.", "by_the_cell's_charge": {"0": {"guest": 1.59, "atom_that_it_replaces": 2.38, "nearest_neighbours": [{"element": "O", "count": 6, "mean_charge": -1.08, "in_the_perfect_crystal": -1.19}]}, "−2": {"guest": 1.57, "atom_that_it_replaces": 2.38, "nearest_neighbours": [{"element": "O", "count": 6, "mean_charge": -1.17, "in_the_perfect_crystal": -1.19}]}}}, "second_code": {"method": "Our DFT code repeated the stable states in r²SCAN as single points on VASP's structures and spins, with its own PAW files and its own energies of the elements. It then searched each for a lower electronic state, with the spin free and the atoms held. The structures, the band edges, any change in a larger supercell and any hydrogen-like estimate are taken from the first calculation, so those aren't checked.", "levels_above_valence_band": {"(0/−2)": {"VASP_eV": 0.54, "dft_eV": 0.58, "difference_as_percent_of_the_gap": 1.2}}, "formation_energy_from_the_elements_in_mid_gap": {"VASP_eV": 3.54, "dft_eV": 3.4, "difference_as_percent": -3.9}, "search_by_charge": {"0": "It found no state more than 0.05 eV lower.", "−2": "It found no state more than 0.05 eV lower."}}}, "HSE06": {"method": {"name": "HSE06 supercell at one k-point, with the atoms relaxed from where r²SCAN left them after a search in PBEsol, and corrected for its size, with r²SCAN's changes of energy in a larger supercell of 192 atoms", "program": "Our DFT code, after the semilocal runs in VASP 6.6.1, with our own scripts for the search, the relaxations and the size correction", "known_error": "As it's run here, against 18 measured levels of s and p elements on a site (13 in Si or Ge), this method was 0.08 eV off on average, or 9% of the gap (36% at worst), and mostly too high, where guessing mid-gap is 32% off. That passed our mark. The tests of the method as it's run here weren't blind: the calculation, and our rules for which values count, were refined after results on those cases had been seen, though nothing was fitted to them."}, "values": {"host_band_gap_eV": 3.42, "stable_charges": [0, -2], "further_charges_may_be_stable": true, "transition_levels": [{"charges": "0/-2", "above_valence_band_eV": 0.76, "below_conduction_band_eV": 2.66}]}}, "DD-RSH-CAM": {"method": {"name": "DD-RSH-CAM supercell at one k-point, with the atoms relaxed from where r²SCAN left them after a search in PBEsol, and corrected for its size, with r²SCAN's changes of energy in a larger supercell of 192 atoms", "program": "Our DFT code, after the semilocal runs in VASP 6.6.1, with our own scripts for the search, the relaxations and the size correction", "known_error": "As it's run here, against 16 measured levels of s and p elements on a site (13 in Si or Ge), this method was 0.10 eV off on average, or 10% of the gap (42% at worst), and mostly too high, where guessing mid-gap is 31% off. That passed our mark. It gave no value for 2 more. The tests of the method as it's run here weren't blind: the calculation, and our rules for which values count, were refined after results on those cases had been seen, though nothing was fitted to them."}, "values": {"host_band_gap_eV": 4.12, "stable_charges": [0, -2], "further_charges_may_be_stable": true, "transition_levels": [{"charges": "0/-2", "above_valence_band_eV": 1.07, "below_conduction_band_eV": 3.05}]}}}, "formation_energy_from_the_elements_in_mid_gap": {"about": "The guest comes from its element at 0 K, and any atom that it replaces returns to its own, so no compound limits their chemical potentials. The Fermi level is in the middle of HSE06's gap, and each method has its own lowest charge there. The elements have r²SCAN's structures and magnetic orders in each method, but for weak moments and moves worth under 0.05 eV, and any change that r²SCAN found in a larger supercell is added in each. Unless it's noted otherwise, the r²SCAN and rev-vdW-DF2 values are VASP's, shifted by our DFT code's difference from it on single points in r²SCAN. The HSE06 value comes from the same code and supercells as its levels, with no dispersion forces. The rev-vdW-DF2 value comes from single points in VASP on r²SCAN's structures and spins, at each charge within 0.5 eV of the lowest in r²SCAN. HSE06's and rev-vdW-DF2's formation energies haven't been checked against measurements. HSE06's value rests on elemental Ti, and a hybrid is poorly suited to a metal with partly filled d bands.", "r²SCAN": {"program": "VASP, shifted towards our DFT code", "charge": -2, "energy_eV": 3.4}, "HSE06": {"program": "our DFT code", "charge": -2, "energy_eV": 3.62, "by_charge_with_fermi_level_at_valence_band_top_eV": {"0": 5.51, "−2": 7.04}}, "rev-vdW-DF2": {"program": "VASP, shifted towards our DFT code", "charge": -2, "energy_eV": 2.93}, "agreement": {"on_the_sign": "they agree", "spread_eV": 0.69, "spread_as_percent_of_the_mean_size": 21}}, "explaining_quantities": {"about": "These are for the first supercell, and the charges that came out stable, except those whose energy is only an estimate. Each functional relaxes from the last one's structure, and stops once it's predicted to gain under 8 meV more (16 in r²SCAN, after its first step), so distances may be a few hundredths of an Å off its own minimum, or still the last one's. One k-point can split bonds that should be equal, by as much as 6% for a soft centre in a narrow gap, and so a splitting of that size doesn't show a real distortion. A guest's move off its site may be false too. Orbitals are Kohn–Sham ones at the supercell's one k-point, which misses the band edges, and count from that functional's own valence-band top with no correction for the cell's charge, so they aren't transition levels. The nearest atoms needn't all be bonded.", "host_band_edges_on_r²SCAN's_structure_with_the_mean_potentials_aligned": {"r²SCAN": {"valence_band_top_eV": 0.0, "conduction_band_bottom_eV": 2.19}, "HSE06": {"valence_band_top_eV": -0.63, "conduction_band_bottom_eV": 2.75}}, "r²SCAN": {"moments_and_shares": "within VASP's atomic spheres", "nearest_atoms_of_the_replaced_atom_Å": {"O": [1.95, 1.95, 1.95, 1.95, 1.98, 1.98]}, "by_charge": {"0": {"nearest_atoms_Å": {"O": [2.19, 2.19, 2.27, 2.37, 2.4]}, "guest_off_its_site_Å": 0.44, "largest_move_of_a_host_atom_Å": 0.88, "the_cell's_moment_μB": 0, "highest_filled_orbital": {"eV": -0.19, "percent_on_the_guest": 0}, "lowest_empty_orbital": {"eV": 2.44, "percent_on_the_guest": 0}}, "-2": {"nearest_atoms_Å": {"O": [2.21, 2.21, 2.22, 2.22]}, "guest_off_its_site_Å": 0.02, "largest_move_of_a_host_atom_Å": 0.29, "the_cell's_moment_μB": 0, "highest_filled_orbital": {"eV": -0.17, "percent_on_the_guest": 0}, "lowest_empty_orbital": {"eV": 2.4, "percent_on_the_guest": 0}}}}, "HSE06": {"moments_and_shares": "Hirshfeld's and Voronoi's, in our DFT code", "nearest_atoms_of_the_replaced_atom_Å": {"O": [1.94, 1.94, 1.94, 1.94, 1.99, 1.99]}, "by_charge": {"0": {"nearest_atoms_Å": {"O": [2.18, 2.2, 2.26, 2.38, 2.4]}, "guest_off_its_site_Å": 0.39, "largest_move_of_a_host_atom_Å": 0.88, "the_cell's_moment_μB": 0, "highest_filled_orbital": {"eV": -0.23, "percent_on_the_guest": 0}, "lowest_empty_orbital": {"eV": 3.65, "percent_on_the_guest": 0}}, "-2": {"nearest_atoms_Å": {"O": [2.18, 2.18, 2.21, 2.22, 2.22, 2.22]}, "guest_off_its_site_Å": 0.01, "largest_move_of_a_host_atom_Å": 0.3, "the_cell's_moment_μB": 0, "highest_filled_orbital": {"eV": -0.2, "percent_on_the_guest": 0}, "lowest_empty_orbital": {"eV": 3.58, "percent_on_the_guest": 0}}}}, "DD-RSH-CAM": {"moments_and_shares": "Hirshfeld's and Voronoi's, in our DFT code", "nearest_atoms_of_the_replaced_atom_Å": {"O": [1.94, 1.94, 1.94, 1.94, 1.99, 1.99]}, "by_charge": {"0": {"nearest_atoms_Å": {"O": [2.18, 2.18, 2.2, 2.26, 2.36, 2.45]}, "guest_off_its_site_Å": 0.32, "largest_move_of_a_host_atom_Å": 0.87, "the_cell's_moment_μB": 0, "highest_filled_orbital": {"eV": -0.22, "percent_on_the_guest": 0}, "lowest_empty_orbital": {"eV": 4.34, "percent_on_the_guest": 0}}, "-2": {"nearest_atoms_Å": {"O": [2.19, 2.19, 2.22, 2.22, 2.22, 2.22]}, "guest_off_its_site_Å": 0.01, "largest_move_of_a_host_atom_Å": 0.3, "the_cell's_moment_μB": 0, "highest_filled_orbital": {"eV": -0.2, "percent_on_the_guest": 0}, "lowest_empty_orbital": {"eV": 4.27, "percent_on_the_guest": 0}}}}}, "structure": {"host": {"relaxed_in": "r²SCAN", "relaxed_by": "our DFT code", "cell": {"a": 4.596, "c": 2.953}, "sites": [["Ti", "2a", 0, 0, 0], ["O", "4f", 0.3046, 0.3046, 0]], "starting_structure": "a measured one from the Crystallography Open Database"}, "defect_in_r²SCAN": {"supercell_vectors_Å": [[9.193, 0.0, -2.953], [0.0, 4.596, -8.859], [4.596, 9.193, 0.0]], "the_16_nearest_atoms_from_the_guest_by_charge_Å": {"0": [["O", 0.7, -0.69, 1.94], ["O", -1.85, -1.15, 0.13], ["O", 1.24, 1.8, 0.15], ["O", -1.18, 1.2, -1.53], ["O", 0.58, -1.25, -1.92], ["O", -1.2, 1.21, 1.69], ["O", 2.8, -0.93, 0.16], ["O", 1.14, -2.8, 0.16], ["Ti", -0.39, 0.35, -3.01], ["Ti", -0.29, 0.34, 3.06], ["Ti", 2.33, -2.0, -1.27], ["Ti", 2.04, -1.99, 1.72], ["O", 1.14, 1.62, -2.77], ["O", -1.76, -1.07, -2.85], ["Ti", -2.62, -1.96, -1.35], ["Ti", 2.03, 2.62, -1.27]], "-2": [["O", 1.56, 1.51, 0.0], ["O", -1.54, -1.53, 0.0], ["O", -0.97, 0.96, 1.74], ["O", -0.97, 0.96, -1.74], ["O", 0.98, -0.98, 1.73], ["O", 0.98, -0.97, -1.73], ["Ti", 0.01, -0.03, 3.0], ["Ti", -0.02, -0.01, -3.01], ["O", -1.37, 3.13, 0.0], ["O", -3.15, 1.35, 0.0], ["O", 1.39, -3.15, 0.0], ["O", 3.16, -1.37, 0.0], ["Ti", -2.28, 2.25, 1.48], ["Ti", 2.27, -2.27, -1.5], ["Ti", -2.28, 2.26, -1.5], ["Ti", 2.3, -2.27, 1.49]]}}}, "notes": {"on all the methods": ["Charges from 0 to −2 were calculated, in a supercell of 78 atoms whose images lie 9.7 Å apart. There, at one mean-value k-point, away from Γ, VASP relaxed 43 defect structures with PBEsol, and then, with r²SCAN, the best at each charge that the defect held. A relaxation stops, often at its first step in the second functional, once it is predicted to gain under 4 meV more in the first or 8 meV in the second (16 after its first step), and that gain is counted. One that runs out of steps may have up to 50 meV left. The size correction (after Kumagai and Oba) uses a static permittivity of over 200. Of the structures in PBEsol, 16 began from random distortions, at charges of 0 and −2, and twelve of these came to no usable end. Where PBEsol left other forms near the best there, the lowest few were relaxed in r²SCAN too. Next, one in PBEsol began from the best structure of a nearby charge. Last, at 0, eleven in PBEsol began with two of the host's O atoms joined, which led to a lower state at a charge of 0. That stage, with its finds carried to nearby charges, lowered the first supercell's own state by 0.86 eV at 0.", "No run was made at a positive charge, since the search stops where PBEsol shows no level of the defect's own for more holes, so such a state isn't ruled out.", "This Ca has no valence electron left to give once the defect's charge is −2, so at 0 the further holes are on the host's atoms.", "Only the nearest neighbours are listed, so longer bonds may be left out.", "Every value leaves out spin–orbit coupling, which in r²SCAN hardly changes the host's gap.", "The host was relaxed with its symmetry kept. On a coarser k-mesh that both codes took, VASP's gap with the supercell's PAW files differs from our DFT code's in HSE06 by −0.077 eV (−2.3%), and in DD-RSH-CAM by −0.083 eV (−2.1%). The conduction-band bottom is set by our DFT code's gap, so depths below it from VASP's cells would change by as much against VASP's own.", "DD-RSH-CAM's share of exact exchange comes from the electronic permittivity in r²SCAN, and wasn't made self-consistent. Fitted to the screening in the random-phase approximation on r²SCAN's bands, its inverse range is 1.44 Å⁻¹.", "The search can still miss a lower structure. In 91 settled defects of a random sample, twelve further random starting structures at each charge that they held lowered the least energy at some Fermi level by over 0.1 eV in 11, in r²SCAN's first supercell. The median of those falls was 0.4 eV (17% of the gap), and the largest 1.9 eV. Counting unstable charges too, 27 of 424 states fell by over 0.1 eV. This record's values include no such further random structures.", "To scale any error here, 0.1 eV is 3% of this crystal's gap in HSE06. The tests and other runs of ours that the methods' notes cite mostly used earlier builds of the programs."], "on r²SCAN": ["Aligned by the mean electrostatic potential, HSE06's valence-band top lies 0.63 eV below r²SCAN's, and its conduction-band bottom 0.56 eV above r²SCAN's, whose gap is 2.19 eV with the supercell's settings. Unless it is said below, a deep level stays put while those edges move, so its depth changes by that edge's shift.", "With r²SCAN, VASP also relaxed the states that are stable or nearly so in a larger supercell, of 192 atoms whose images lie 13.0 Å apart, and corrected them likewise. That changed their energies by 0.00 eV at 0 and +0.09 eV at −2. The results include those changes, while the structures are the first cell's. Any other charge takes the change of the nearest one that was repeated. Counting from the valence-band top, the first cell alone gave (0/−2) at 0.50 eV.", "The level (0/−2) takes more than one electron at once (negative U), and there the charge −1 lies 0.53 eV higher with its hole self-trapped (and its self-interaction taken out).", "These further numbers aren't settled. The distortion that traps the hole costs 0.78 eV, so that its light would peak at 2.59 eV.", "With the Fermi level at the valence-band top, the formation energy is 5.28 eV at a charge of −1. By these runs that charge is never stable.", "O₂ is taken as no richer than at 1000 K and 1 bar, and all else is at 0 K. With the Fermi level less than 0.73 eV below the conduction-band bottom its energy is below zero, so it would form until it had pushed the Fermi level back.", "In such a compound of Ti, HSE06's gap may be too wide as well as too narrow, and the levels' depths err with it. The edges' error also passes into the formation energies of charged states, and of those with a shallow or localised carrier.", "The chemical potentials rest on energies at 0 K in r²SCAN, by our DFT code, of the elements, the host and any competing phases, each relaxed within its symmetry and searched for lower magnetic states in small cells. Those phases were picked from lists of known and predicted crystals by earlier calculations and learned potentials' estimates, so one may have been missed. Unmeasured cells that seem to be only the host with a little of the guest weren't counted.", "The potentials depend on a compound of which our lists have no measured structure. If it isn't really so stable, the defect would usually cost less.", "Between the charges 0 and −2 this Ca's Bader charge changes by only 0.02 e, so the carriers that make that difference probably lie mostly on the host's atoms."], "on HSE06": ["Our DFT code then relaxed the perfect cell and three of the defect's structures in HSE06, on the same lattice. The perfect cell's atoms moved by up to 0.02 Å, which gained 0.06 eV, and the defect's structures were given the same moves beforehand. The valence-band top and the gap of 3.42 eV are HSE06's by our DFT code for the crystal's own cell, whose atoms were relaxed likewise, but on a k-mesh and with its symmetry kept. That widened the gap by 0.04 eV.", "At each structure's end our DFT code searched for a lower electronic state, with the net spin free. The atoms were held in that search, so it can miss a state that is lower only once they have moved. For the states that count it found none more than 0.03 eV lower.", "With r²SCAN, VASP also relaxed the states that are stable or nearly so in a larger supercell, of 192 atoms whose images lie 13.0 Å apart, and corrected them likewise. That changed their energies by 0.00 eV at 0 and +0.09 eV at −2. HSE06 wasn't run in that cell, and its energies at those charges are given the same changes. Any other charge takes the change of the nearest one that was repeated.", "As the Fermi level rises through the gap, the defect's charge goes from 0 to −2. (0/−2) lies 0.76 eV above the valence-band top and 2.66 eV below the conduction-band bottom. It takes more than one electron at once (negative U), and there the charge −1 lies 0.48 eV higher. No positive state was found to be stable in the gap.", "Counting from the valence-band top, the study from r²SCAN's energies, in HSE06's gap of 3.38 eV on r²SCAN's structure, has (0/−2) at 0.54 eV.", "At a charge of −2, it has 6 O at 2.18 to 2.22 Å, where Ti had 6 O at 1.94 to 1.99 Å.", "The defect's own relaxation in HSE06 gained 0.13 eV at 0, 0.13 eV at −1 and 0.04 eV at −2.", "The following capture's numbers are only for information, and aren't settled, since one of its two states isn't counted as stable. Its luminescence isn't settled, since with the atoms held the charge of −1 didn't stay on the defect, so these numbers are only for information. The atoms then move, by 5.9 amu^½ Å in mass-weighted distance, and give 2.38 eV to phonons, which is more than that, so it gives off no light. Of that relaxation, 0.08 eV is the correction for the cell's size, mostly for the ions' polarisation beyond it. The motion and its forces are only those within the cell. By the forces that set off that motion, the phonons' mean energy is 14 meV, and so the Huang–Rhys factor is 175. The two states' parabolas cross 0.00 eV up, which is the classical barrier to capture without light. Any error in HSE06's gap passes into these energies. That isn't among the levels above, since the state at a charge of −1 misses being stable by 0.48 eV where it comes nearest.", "In such a compound of Ti, HSE06's gap may be too wide as well as too narrow, and the levels' depths err with it."], "on DD-RSH-CAM": ["Our DFT code then relaxed the perfect cell and three of the defect's structures in DD-RSH-CAM, on the same lattice. The perfect cell's atoms moved by up to 0.02 Å, which gained 0.12 eV, and the defect's structures were given the same moves beforehand. The valence-band top and the gap of 4.12 eV are DD-RSH-CAM's by our DFT code for the crystal's own cell, whose atoms were relaxed likewise, but on a k-mesh and with its symmetry kept. That widened the gap by 0.07 eV. DD-RSH-CAM's share of exact exchange falls from 100% at short range to 14% at long range, which is the inverse of the crystal's electronic permittivity, and is half way between at 0.3 Å. Where a band edge is made of d levels whose shell isn't full, DD-RSH-CAM's gap can be far too wide: by 1 to 3 eV in the monoxides from MnO to NiO (Liu et al., 2020, J. Phys.: Condens. Matter 32, 015502). In our tests it is 0.7 eV too wide in TiO₂, whose shell is empty, and in LiCoO₂, whose cobalt has no moment, it is 6.5 eV where HSE06 gives 4.2.", "At each structure's end our DFT code searched for a lower electronic state, with the net spin free. The atoms were held in that search, so it can miss a state that is lower only once they have moved. For the states that count it found none more than 0.03 eV lower.", "With r²SCAN, VASP also relaxed the states that are stable or nearly so in a larger supercell, of 192 atoms whose images lie 13.0 Å apart, and corrected them likewise. That changed their energies by 0.00 eV at 0 and +0.09 eV at −2. DD-RSH-CAM wasn't run in that cell, and its energies at those charges are given the same changes. Any other charge takes the change of the nearest one that was repeated.", "As the Fermi level rises through the gap, the defect's charge goes from 0 to −2. (0/−2) lies 1.07 eV above the valence-band top and 3.05 eV below the conduction-band bottom. It takes more than one electron at once (negative U), and there the charge −1 lies 0.20 eV higher. No positive state was found to be stable in the gap.", "Counting from the valence-band top, the study from r²SCAN's energies, in HSE06's gap of 3.4 eV, has (0/−2) at 0.54 eV. That puts (0/−2) 2.83 eV below HSE06's conduction-band bottom.", "At a charge of −2, it has 6 O at 2.19 to 2.22 Å, where Ti had 6 O at 1.94 to 2.00 Å. At a charge of 0, it has 6 O at 2.18 to 2.45 Å, where Ti had 6 O at 1.94 to 2.00 Å, and lies 0.3 Å off the site, and one O atom has moved 0.9 Å away from the defect's site, and two O have formed a bond of 1.43 Å.", "The defect's own relaxation in DD-RSH-CAM gained 0.18 eV at 0, 0.19 eV at −1 and 0.05 eV at −2.", "The following capture's numbers are only for information, and aren't settled, since one of its two states isn't counted as stable. At a charge of 0 the defect can capture an electron from the conduction-band bottom, which frees 2.84 eV. Its luminescence isn't settled, since a carrier has a wide orbital, which in so small a cell gains too much by exchange with itself, so these numbers are only for information. The atoms then move, by 5.6 amu^½ Å in mass-weighted distance, and give 2.80 eV to phonons, so the emission peaks at 0.04 eV. Of that relaxation, 0.04 eV is the correction for the cell's size, mostly for the ions' polarisation beyond it. The motion and its forces are only those within the cell. By the forces that set off that motion, the phonons' mean energy is 23 meV, and so the Huang–Rhys factor is 120. That makes the band 0.60 eV wide at half its height in the cold, and 0.93 eV at 300 K. The two states' parabolas cross 0.00 eV up, which is the classical barrier to capture without light. Any error in DD-RSH-CAM's gap passes into these energies. This capture is at the level (0/−1), 1.28 eV above the valence-band top and 2.84 eV below the conduction-band bottom. That isn't among the levels above, since the state at a charge of −1 misses being stable by 0.20 eV where it comes nearest. In that state, with one unpaired electron and 81% of the atoms' spin on one O, it has 6 O at 2.18 to 2.27 Å, where Ti had 6 O at 1.94 to 2.00 Å."]}, "run_times": ["HSE06 single point, with a search for lower states, in our DFT code, 2 runs (78 atoms): 280 to 5,148 s each on 8 vCPUs (AMD EPYC, Intel Xeon).", "HSE06 relaxation, with a search for lower states, in our DFT code, 2 runs (78 atoms): 139 to 1,501 s each on 8 vCPUs (AMD EPYC, Intel Xeon).", "HSE06 band edges of the host in our DFT code (6 atoms): 11 s on 16 vCPUs (AMD EPYC).", "HSE06 relaxation of the host's own cell in our DFT code (6 atoms): 34 s on 8 vCPUs (Intel Xeon).", "HSE06 band edges of the host in our DFT code (6 atoms): 11 s on 8 vCPUs (AMD EPYC).", "HSE06 relaxation, with a search for lower states, in our DFT code, 2 runs (78 atoms): 21 to 28 s each on one H200.", "DD-RSH-CAM single point, with a search for lower states, in our DFT code, 2 runs (78 atoms): 417 to 3,403 s each on 8 vCPUs (AMD EPYC, Intel Xeon).", "DD-RSH-CAM relaxation, with a search for lower states, in our DFT code, 2 runs (78 atoms): 310 to 1,379 s each on 8 vCPUs (AMD EPYC, Intel Xeon).", "DD-RSH-CAM band edges of the host in our DFT code (6 atoms): 13 s on 16 vCPUs (AMD EPYC).", "DD-RSH-CAM relaxation of the host's own cell in our DFT code (6 atoms): 21 s on 8 vCPUs (AMD EPYC).", "DD-RSH-CAM band edges of the host in our DFT code (6 atoms): 43 s on 8 vCPUs (Intel Xeon).", "DD-RSH-CAM relaxation, with a search for lower states, in our DFT code, 2 runs (78 atoms): 24 to 50 s each on one H200.", "HSE06 single point of a reference in our DFT code, 2 runs (1 to 2 atoms): 13 to 37 s each on 8 vCPUs (AMD EPYC).", "r²SCAN single point, with a search for lower states, in our DFT code, 3 runs (78 atoms): 48 to 85 s each on 8 vCPUs (AMD EPYC, Intel Xeon).", "r²SCAN single point of a reference in our DFT code, 2 runs (1 to 2 atoms): 3 to 6 s each on 8 vCPUs (AMD EPYC)."]}